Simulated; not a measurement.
{"formula": "Pu2TcAu", "space_group": "P4/mmm", "property": "orbital make-up of the electronic states", "method": {"name": "r²SCAN, with Löwdin's projections of the states", "program": "our DFT code", "known_error": "In our tests on 61 crystals, our DFT code and VASP agreed within 0.05 eV on a centre and 1 point on a share nine times in ten, but another choice of orbitals often changes a share by 10 to 60% of itself, and typically moves a centre by 0.1 eV, or by 0.3 for an early metal's d and 0.7 for a metal's p."}, "notes": ["Our DFT code projects the states on free atoms' orbitals, made orthogonal by Löwdin's method, and our own script averages over energy, so counts and shares are approximate.", "A shell's centre is the mean energy of the middle 80% of its filled states, over all its element's atoms, and its marks are the means around their 10% and 90% points. Its count includes its share of the bonds, so a formally empty shell has one too.", "Energies are from the Fermi level, and states are counted down to −12 eV, or −17 for Pu 6d. A shell may have gaps between its marks, so its centre is a mean and needn't be a level. Weight in a distant band can pull a mark far out, and the centre too.", "In reality the 5f states of Pu are much changed by spin–orbit coupling and by correlation, which are left out, so their figures are only a rough guide.", "Densities of states are of both spins, and are converged to about 5%, except beside narrow peaks and in dips. Those at the Fermi level are averaged over about 0.1 eV, so beside a steep edge they take in its tail.", "The rest of the states lies in shells that aren't named, such as most elements' outer s, or in no orbital, as between the atoms. Most metals' empty p shells aren't projected on, so their neighbours' counts and shares take in part of that weight.", "The d shell of Pu is wide enough to take in part of the neighbours' states, so its weight in the filled states and at the Fermi level can be too high.", "These states are calculated without spin–orbit coupling, which would split Au 5d.", "The remaining notes are on the crystal's structure and ground state.", "A partly filled 5f shell has several states in r²SCAN, and a calculation can end in one that is up to 0.1 eV per atom above the lowest, with another gap and another ranking of the magnetic orders. In our tests, r²SCAN's volumes for metals with moments on plutonium ran from 6% too small to 10% too large.", "The ground state's moments on plutonium are the spins alone, without the orbital moments that spin–orbit coupling brings. The real moments on plutonium, and their order, may be quite different, and in many such metals they vanish.", "DFT can miss strong correlation in the 5f bands of plutonium, so the real states at the Fermi level may be quite different.", "r²SCAN can give a metal moments that are too large, or that the real one lacks, and can choose the wrong order."], "caution": "The crystal's structure or ground state is in some doubt; see the notes after the results.", "structure": {"cell": {"a": 3.247, "c": 8.146}, "sites": [["Pu", "2g", 0, 0, 0.2273], ["Tc", "1c", 0.5, 0.5, 0], ["Au", "1d", 0.5, 0.5, 0.5]], "relaxed_in": "r²SCAN", "starting_structure": "a calculated one from the Alexandria database"}, "values": {"filled_shells": {"Pu 6d": {"electrons_per_atom": 2.4, "centre_eV": -2.43, "lower_mark_eV": -5.2, "upper_mark_eV": -0.5}, "Pu 5f": {"electrons_per_atom": 5.4, "centre_eV": -1.0, "lower_mark_eV": -2.0, "upper_mark_eV": -0.3}, "Tc 4d": {"electrons_per_atom": 5.9, "centre_eV": -2.05, "lower_mark_eV": -3.2, "upper_mark_eV": -1.1}, "Au 5d": {"electrons_per_atom": 9.6, "centre_eV": -4.79, "lower_mark_eV": -5.5, "upper_mark_eV": -3.4}}, "states_at_the_fermi_level_per_eV_per_atom": 1.27, "mean_states_per_eV_per_atom_in_ranges_from_the_fermi_level": {"−1.5 to 0 eV": 1.99, "−0.3 to 0 eV": 1.47, "0 to 0.3 eV": 1.22, "0 to 1.5 eV": 1.23}, "shares_at_the_fermi_level_percent": {"Pu 5f": 68, "Pu 6d": 19, "Tc 4d": 6, "Au 5d": 2, "the rest": 5}, "states_at_the_fermi_level_per_eV_per_atom_of_its_element": {"Pu 6d": 0.48, "Pu 5f": 1.72, "Tc 4d": 0.31, "Au 5d": 0.096}}, "ground_state": {"method": "r²SCAN", "program": "our DFT code", "energy_above_hull_meV_per_atom": 39, "magnetic_order": "ferrimagnetic"}, "notes_on_the_results": {"notes": ["Within 1.5 eV of the Fermi level the density of states, per eV and atom and averaged over about 0.1 eV, is highest (2.63) at −1.40 eV. It stays above half of that from −2.48 to −0.08 eV, which reaches beyond those 1.5 eV. Within 1.5 eV of the Fermi level it is lowest (0.69) at the upper end of that range.", "The remaining notes are on the crystal's structure and ground state.", "Spin–orbit coupling takes the ground state's density of states at the Fermi level from 1.27 to 1.65 per eV per atom. So large a change may come from a sharp peak, and is then unreliable."]}, "run_times": {"this_property": ["Our DFT code, r²SCAN single point with density of states (4 atoms, 605 k-points, 3,200-point k-mesh for the density of states, spin-polarised): 2.0 min on 4 vCPUs (Intel Xeon)."]}}